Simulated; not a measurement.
{"material": "amorphous SiO₂/largely crystalline HfO₂ with an oxide layer of 75% In and 25% Ta", "family": "dipole layers between amorphous silica and largely crystalline hafnia", "design": {"dopant": "Ta", "codopant": "In", "share": 75}, "added_cations_1e14_per_cm2": {"In": 5.44, "Ta": 1.81}, "method": "Learned potentials made this structure. NEP89 quenched the two films, and PET-MAD relaxed them, and then, with every mass set to 25 u, melted the middle of the stack at 5000 K, held it at 3200 K for 4.5 ps, cooled it to 1400 K in 9 ps and then to 100 K, and relaxed it. r²SCAN at 500 eV (PAW, Γ point, dipole correction) then relaxed it for up to 12 steps, towards 0.12 eV/Å. Atoms tagged 0 stayed where the potentials put them, and those tagged 2 moved as one body. The undoped stacks' and crystalline oxides' values were calculated beforehand in the DFT code, with the same PAW files. A threshold shift is the vacuum step of a blank, which is the same stack with a layer of HfO₂, less this stack's.", "check_against_measurements": "This method missed its check: for six elements, differences between mean shifts were 0.32 V off, where 0.25 was allowed and predicting no change gives 0.44. That supports a large change's direction, and not its size. The other quantities are unchecked. No measured shift was compared for In.", "limits": "There is no silicon channel, gate metal or fixed charge, and the layer was put at the interface by hand. The potentials have no explicit long-range electrostatics. PET-MAD's energies favour large dipoles more than r²SCAN's do, so it probably exaggerates differences between layers. The slab's free faces can set its gap. The melt's height is fixed by an assumed volume for each oxide, which the added thickness mostly repeats.", "note": "This is one small glass. Its step scatters from glass to glass by 0.6 to 1.2 V, depending on the layer, so only the mean of many is a prediction. A state's shares are as the DFT code divides it among the atoms, and another division would give other shares.", "zero_of_the_shifts": "The blank only adds HfO₂ to HfO₂, which should shift nothing, yet its vacuum step lies 0.26 ± 0.05 V from that of the stack with no layer, for an unknown cause. So the zero of these shifts is unsure by about that much, and those from the blank were mostly more negative than the measured ones. This layer's mean shift is negative from the blank and positive from the stack with no layer, so the calculation doesn't show which way it moves a threshold.", "threshold_shift_of_all_cells_V": {"mean": -0.159, "standard_error": 0.066, "cells": 127, "mean_from_the_stack_with_no_layer": 0.106}, "r2SCAN": {"vacuum_step_hafnia_less_silica_eV": -1.436, "slab_gap_eV": 3.318, "highest_filled_state_shares": {"O": 0.96, "Si": 0.0, "Hf": 0.04, "In": 0.0, "Ta": 0.0}, "lowest_empty_state_shares": {"O": 0.52, "Si": 0.01, "Hf": 0.05, "In": 0.34, "Ta": 0.09}, "threshold_shift_V": 0.021, "largest_force_left_eV_per_angstrom": 0.112, "dopants": {"In": {"effective_coordination_number": 4.91, "oxygen_bond_angstrom": 2.145, "share_of_its_oxygens_on_Si": 0.15, "share_of_its_oxygens_on_Hf": 0.81}, "Ta": {"effective_coordination_number": 5.26, "oxygen_bond_angstrom": 1.966, "share_of_its_oxygens_on_Si": 0.0, "share_of_its_oxygens_on_Hf": 0.8}}, "Si_O_Si_bridges": 45, "oxygens_on_one_Si": 6, "O_O_bonds": 0}, "structure_from_the_learned_potentials": {"cell_angstrom": [10.5, 10.5, 29.0], "elements": "O O O O O Si Si O Si Si Si O Si Si O O O Si O Si Si O O Si Si Si O O O O O Si O O O O O O O O Si O O O Si O O O O O O O O Si O O O Si Si O Si Si Si O Si O Si O O O O O Hf O O O Hf O Hf O O O O O O O Hf O O O Hf Hf O O O O Hf O O O O O O Hf Hf O Hf O Hf O O Hf O O Hf Hf O O Hf O Hf O Hf O Hf O Hf O O Hf O Hf O O Hf O O O O O O O Hf Hf In O In Ta O O O O O In In O O In In O O O O O O Ta", "tags": "1010110000001111001011010011000100110011101000010101110010110100101101102112222212121122122122212121111111122221112221122112111222121212212112111111111111111111111111", "positions_angstrom": [[9.686, 7.149, 10.329], [6.463, 9.793, 5.162], [8.584, 5.744, 12.356], [7.145, 3.904, 5.543], [4.379, 2.512, 13.847], [9.287, 0.734, 8.901], [5.062, 9.721, 6.0], [4.737, 3.018, 6.086], [2.286, 0.317, 6.08], [1.471, 7.931, 7.349], [6.609, 5.971, 8.435], [3.157, 4.156, 7.816], [2.132, 5.437, 11.696], [9.617, 5.719, 11.124], [1.204, 8.135, 8.956], [7.026, 7.833, 12.159], [5.326, 6.929, 8.061], [5.747, 4.28, 6.278], [2.424, 6.952, 12.095], [3.699, 2.698, 7.276], [0.059, 8.505, 10.051], [4.291, 2.677, 11.223], [3.79, 0.089, 5.444], [3.443, 2.914, 12.6], [8.681, 3.822, 6.111], [6.807, 9.943, 8.429], [9.752, 9.841, 9.601], [2.955, 9.439, 12.534], [4.597, 8.189, 5.89], [6.177, 4.528, 7.829], [0.676, 4.201, 8.455], [3.776, 1.806, 9.946], [8.748, 3.639, 7.731], [8.982, 10.395, 5.223], [3.004, 4.508, 12.713], [6.622, 6.348, 10.038], [1.889, 9.407, 6.791], [8.011, 6.479, 7.715], [9.776, 2.105, 9.627], [7.644, 0.778, 8.855], [2.15, 4.013, 9.076], [4.516, 2.015, 8.495], [10.261, 1.674, 15.637], [9.978, 0.842, 7.439], [9.97, 1.032, 5.823], [5.452, 10.163, 7.539], [8.366, 7.775, 5.4], [2.296, 2.493, 9.681], [2.732, 6.909, 7.096], [0.666, 8.86, 11.507], [0.962, 0.732, 5.216], [9.583, 0.945, 18.05], [3.88, 0.248, 10.394], [1.776, 8.355, 12.538], [9.45, 2.54, 5.464], [2.49, 1.681, 6.953], [1.255, 8.749, 16.689], [7.912, 9.303, 5.741], [6.291, 7.822, 10.718], [6.774, 9.0, 9.72], [9.066, 6.73, 6.455], [8.002, 7.019, 13.175], [4.341, 6.862, 6.751], [4.889, 5.607, 5.846], [4.275, 9.769, 11.656], [9.337, 5.275, 5.773], [9.736, 3.602, 8.99], [4.78, 8.33, 11.062], [0.046, 7.358, 6.785], [2.563, 5.125, 10.167], [9.118, 4.592, 10.094], [7.828, 9.237, 7.375], [9.697, 9.446, 22.298], [4.251, 5.943, 20.18], [6.543, 4.114, 18.238], [0.31, 0.696, 22.018], [7.028, 7.695, 23.389], [5.877, 2.446, 23.828], [4.437, 2.444, 22.308], [3.069, 9.437, 23.771], [9.387, 2.441, 20.238], [0.625, 5.946, 23.834], [9.35, 4.035, 18.035], [5.877, 5.949, 23.828], [6.906, 2.2, 19.639], [9.486, 5.769, 20.098], [7.029, 4.196, 23.394], [3.068, 5.94, 23.782], [4.274, 9.418, 20.201], [0.31, 4.194, 22.022], [9.694, 2.446, 22.301], [2.965, 7.775, 19.734], [3.032, 0.694, 21.823], [5.557, 4.194, 22.012], [3.068, 2.436, 23.787], [7.158, 0.607, 14.81], [9.696, 5.946, 22.297], [1.746, 1.209, 18.278], [0.625, 2.443, 23.838], [4.995, 9.279, 15.858], [4.771, 0.77, 18.409], [3.747, 2.558, 20.133], [7.664, 2.712, 16.429], [2.847, 4.386, 19.753], [2.799, 8.726, 15.522], [9.528, 9.514, 20.16], [3.094, 5.021, 16.187], [5.558, 7.692, 22.003], [4.44, 5.942, 22.308], [3.035, 7.682, 21.822], [8.316, 2.449, 23.766], [8.182, 7.69, 19.616], [5.034, 2.11, 16.247], [9.742, 7.655, 18.308], [1.777, 7.691, 23.407], [1.775, 4.191, 23.414], [8.285, 4.196, 21.809], [4.152, 7.644, 18.096], [5.517, 5.962, 18.453], [8.285, 0.7, 21.809], [7.026, 0.696, 23.392], [1.695, 6.24, 19.556], [3.175, 0.652, 19.627], [8.316, 9.446, 23.759], [0.455, 2.505, 17.58], [1.877, 9.413, 19.49], [8.257, 0.679, 19.696], [3.032, 4.183, 21.83], [0.626, 9.443, 23.835], [4.442, 9.442, 22.3], [9.42, 5.942, 16.326], [1.777, 0.692, 23.41], [7.172, 0.545, 17.58], [0.313, 7.696, 22.013], [8.137, 4.059, 19.711], [5.877, 9.446, 23.821], [8.317, 5.95, 23.761], [1.568, 5.935, 16.817], [8.287, 7.694, 21.806], [7.087, 9.417, 19.65], [7.015, 5.984, 19.824], [5.555, 0.696, 22.006], [0.08, 5.742, 18.248], [5.089, 0.763, 14.606], [10.058, 7.787, 15.544], [1.2, 3.894, 18.801], [5.595, 9.338, 18.165], [8.508, 0.792, 16.071], [1.894, 3.299, 16.079], [7.136, 6.376, 14.422], [9.15, 9.568, 16.218], [5.219, 10.462, 12.766], [6.766, 7.527, 17.753], [5.732, 7.369, 15.538], [0.211, 9.596, 18.3], [3.829, 4.635, 17.995], [3.047, 0.199, 15.071], [7.688, 4.838, 16.175], [1.708, 1.74, 14.701], [1.361, 8.316, 14.118], [5.603, 5.46, 16.364], [2.053, 2.082, 12.746], [9.141, 7.966, 13.743], [0.531, 5.23, 11.767], [3.623, 6.867, 15.239], [6.116, 2.22, 17.715]]}, "structure_after_r2SCAN": {"cell_angstrom": [10.5, 10.5, 29.0], "elements": "O O O O O Si Si O Si Si Si O Si Si O O O Si O Si Si O O Si Si Si O O O O O Si O O O O O O O O Si O O O Si O O O O O O O O Si O O O Si Si O Si Si Si O Si O Si O O O O O Hf O O O Hf O Hf O O O O O O O Hf O O O Hf Hf O O O O Hf O O O O O O Hf Hf O Hf O Hf O O Hf O O Hf Hf O O Hf O Hf O Hf O Hf O Hf O O Hf O Hf O O Hf O O O O O O O Hf Hf In O In Ta O O O O O In In O O In In O O O O O O Ta", "tags": "1010110000001111001011010011000100110011101000010101110010110100101101102112222212121122122122212121111111122221112221122112111222121212212112111111111111111111111111", "positions_angstrom": [[9.844, 7.253, 10.476], [6.463, 9.793, 5.162], [8.706, 5.82, 12.394], [7.145, 3.904, 5.543], [4.734, 2.866, 13.674], [9.277, 0.766, 8.899], [5.062, 9.721, 6.0], [4.737, 3.018, 6.086], [2.286, 0.317, 6.08], [1.471, 7.931, 7.349], [6.609, 5.971, 8.435], [3.157, 4.156, 7.816], [2.218, 5.569, 11.62], [9.734, 5.77, 11.162], [1.231, 8.174, 8.945], [7.162, 7.909, 12.108], [5.326, 6.929, 8.061], [5.747, 4.28, 6.278], [2.418, 7.117, 11.939], [3.699, 2.698, 7.276], [0.152, 8.616, 10.073], [4.447, 2.874, 11.082], [3.79, 0.089, 5.444], [3.702, 3.186, 12.498], [8.681, 3.822, 6.111], [6.807, 9.943, 8.429], [9.753, 9.879, 9.602], [3.154, 9.489, 12.749], [4.597, 8.189, 5.89], [6.177, 4.528, 7.829], [0.676, 4.201, 8.455], [3.816, 1.882, 9.965], [8.748, 3.639, 7.731], [8.982, 10.395, 5.223], [3.228, 4.767, 12.602], [6.619, 6.375, 10.04], [1.889, 9.407, 6.791], [8.011, 6.479, 7.715], [9.751, 2.141, 9.636], [7.637, 0.788, 8.846], [2.153, 4.04, 9.069], [4.516, 2.015, 8.495], [10.466, 2.144, 15.557], [9.978, 0.842, 7.439], [9.97, 1.032, 5.823], [5.452, 10.163, 7.539], [8.366, 7.775, 5.4], [2.32, 2.544, 9.723], [2.732, 6.909, 7.096], [0.891, 9.156, 11.417], [0.962, 0.732, 5.216], [9.815, 1.348, 17.913], [3.896, 0.351, 10.517], [1.87, 8.509, 12.501], [9.45, 2.54, 5.464], [2.49, 1.681, 6.953], [1.534, 9.314, 16.488], [7.912, 9.303, 5.741], [6.333, 7.854, 10.733], [6.783, 9.008, 9.707], [9.066, 6.73, 6.455], [8.194, 7.18, 13.125], [4.341, 6.862, 6.751], [4.889, 5.607, 5.846], [4.41, 9.898, 11.756], [9.337, 5.275, 5.773], [9.734, 3.637, 8.996], [4.866, 8.436, 11.168], [0.046, 7.358, 6.785], [2.569, 5.221, 10.083], [9.195, 4.69, 10.093], [7.828, 9.237, 7.375], [9.989, 9.915, 22.186], [4.517, 6.392, 20.082], [6.755, 4.544, 18.166], [0.602, 1.166, 21.907], [7.32, 8.165, 23.277], [6.169, 2.915, 23.716], [4.73, 2.913, 22.197], [3.361, 9.907, 23.659], [9.694, 2.899, 20.107], [0.917, 6.416, 23.722], [9.563, 4.493, 17.927], [6.17, 6.419, 23.716], [7.205, 2.634, 19.527], [9.763, 6.257, 19.983], [7.321, 4.666, 23.282], [3.36, 6.41, 23.67], [4.561, 9.885, 20.093], [0.602, 4.664, 21.91], [9.986, 2.916, 22.189], [3.248, 8.227, 19.634], [3.324, 1.164, 21.711], [5.85, 4.663, 21.9], [3.361, 2.906, 23.675], [7.398, 1.103, 14.661], [9.988, 6.416, 22.185], [1.959, 1.672, 18.233], [0.917, 2.913, 23.726], [5.215, 9.708, 15.722], [5.027, 1.209, 18.303], [4.021, 3.028, 20.005], [7.886, 3.13, 16.372], [3.079, 4.85, 19.649], [3.009, 9.198, 15.238], [9.831, 9.975, 20.049], [3.311, 5.51, 16.102], [5.851, 8.162, 21.891], [4.732, 6.412, 22.196], [3.327, 8.151, 21.711], [8.608, 2.919, 23.654], [8.471, 8.14, 19.494], [5.252, 2.571, 16.145], [10.032, 8.146, 18.173], [2.069, 8.161, 23.296], [2.068, 4.66, 23.302], [8.577, 4.665, 21.697], [4.451, 8.084, 18.014], [5.773, 6.412, 18.368], [8.577, 1.17, 21.697], [7.318, 1.166, 23.28], [1.967, 6.71, 19.442], [3.444, 1.118, 19.528], [8.608, 9.916, 23.647], [0.663, 2.959, 17.518], [2.17, 9.863, 19.389], [8.538, 1.114, 19.59], [3.325, 4.653, 21.718], [0.918, 9.913, 23.723], [4.734, 9.912, 22.188], [9.653, 6.367, 16.266], [2.07, 1.161, 23.298], [7.388, 0.954, 17.439], [0.605, 8.166, 21.902], [8.378, 4.494, 19.608], [6.17, 9.915, 23.71], [8.609, 6.419, 23.649], [1.804, 6.456, 16.714], [8.579, 8.163, 21.695], [7.376, 9.87, 19.545], [7.301, 6.43, 19.712], [5.848, 1.165, 21.895], [0.333, 6.203, 18.144], [5.344, 1.163, 14.54], [10.263, 8.178, 15.432], [1.426, 4.371, 18.695], [5.865, 9.783, 18.06], [8.734, 1.207, 15.946], [2.106, 3.77, 15.998], [7.353, 6.66, 14.434], [9.336, 9.978, 15.965], [5.378, 10.66, 12.777], [7.049, 7.979, 17.665], [5.942, 7.783, 15.453], [0.538, 10.064, 18.176], [4.039, 5.116, 17.904], [3.276, 0.69, 14.988], [7.924, 5.245, 16.115], [1.884, 2.194, 14.645], [1.437, 8.455, 14.06], [5.805, 5.903, 16.314], [2.326, 2.348, 12.689], [9.352, 8.15, 13.583], [0.64, 5.239, 11.794], [3.86, 7.311, 15.105], [6.341, 2.657, 17.609]]}, "run_times": ["melt and quench of 2 cells with the learned potential PET-MAD, 64 runs (166 atoms): 2,047 to 6,101 s each on 4 vCPUs (AMD EPYC, Intel Xeon).", "r²SCAN relaxation, 128 runs (166 atoms): 127 to 1,337 s each on 16 vCPUs (AMD EPYC, Intel Xeon).", "HSE06 single point, 4 runs (166 atoms): 655 to 1,292 s each on 16 vCPUs (AMD EPYC, Intel Xeon)."]}